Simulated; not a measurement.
{"formula": "BaTe2", "space_group": "I4/mcm", "property": "Seebeck coefficient against doping and temperature", "of": {"carriers": "electrons"}, "method": {"name": "Boltzmann equation at a constant relaxation time, on HSE06's bands with spin–orbit coupling, as our own script fitted them to its levels and r²SCAN's", "program": "The DFT code and BoltzTraP2 26.3.1", "known_error": "In our tests on 16 doped crystals with gaps under 1 eV in r²SCAN, it missed 66 measured coefficients by 20 μV/K in the median, and nine in ten by under 70."}, "notes": ["BoltzTraP2 interpolated the bands from 332 k-points that symmetry leaves distinct, and misses further points near the edges by about 1 meV.", "Each mass is that of one parabolic band with as many electrons and the same conductivity or Seebeck coefficient. Those are of the electrons alone, and count the undoped crystal's own among them.", "The values without an axis are for grains of all orientations side by side.", "While one sign of carrier conducts, the coefficient depends on how the relaxation time changes with energy, and not on its length. The second set of values has scattering in proportion to the density of states, which in doped crystals missed measurements by more, nearly always falling short, and sometimes had the wrong sign.", "Doping only moves the Fermi level in the static crystal's bands, which is crude at 10²¹ per cm³. Phonon drag and polarons are left out, and whether the crystal can be so doped or so heated isn't calculated.", "The remaining notes are on the crystal's structure and ground state.", "Without spin–orbit coupling, a narrow gap in r²SCAN+rVV10 of a compound of Sb, Te, Hg or Tl can be too wide as well as too narrow."], "caution": "Some of these results are doubtful; see the notes after them.", "values": {"net_doping_per_cm3": [1e+18, 1e+19, 1e+20, 1e+21], "seebeck_coefficient_microvolt_per_K": {"300 K": [-555, -358, -179, -75], "600 K": [-675, -477, -286, -130], "900 K": [-686, -540, -345, -166]}, "seebeck_coefficient_with_scattering_by_density_of_states_microvolt_per_K": {"300 K": [-485, -290, -114, -13], "600 K": [-587, -389, -199, -63], "900 K": [-379, -456, -266, -112]}, "seebeck_coefficient_by_axis_microvolt_per_K": {"a": {"300 K": [-556, -359, -180, -76], "600 K": [-676, -479, -288, -131], "900 K": [-686, -542, -347, -167]}, "c": {"300 K": [-547, -350, -169, -66], "600 K": [-657, -460, -268, -113], "900 K": [-674, -519, -324, -145]}}, "conductivity_over_relaxation_time_1e18_per_ohm_m_s": {"300 K": [0.064, 0.63, 6.1, 49], "600 K": [0.054, 0.54, 5.2, 44], "900 K": [0.049, 0.46, 4.5, 40]}, "conductivity_over_relaxation_time_by_axis_1e18_per_ohm_m_s": {"a": {"300 K": [0.086, 0.86, 8.2, 67], "600 K": [0.074, 0.73, 7.2, 61], "900 K": [0.067, 0.64, 6.3, 56]}, "c": {"300 K": [0.019, 0.18, 1.7, 12], "600 K": [0.014, 0.14, 1.3, 10], "900 K": [0.012, 0.11, 1.1, 8.8]}}, "undoped_seebeck_coefficient_microvolt_per_K": {"600 K": 13, "900 K": 9}, "undoped_seebeck_coefficient_with_scattering_by_density_of_states_microvolt_per_K": {"600 K": 716, "900 K": 507}, "undoped_seebeck_coefficient_by_axis_microvolt_per_K": {"a": {"600 K": 22, "900 K": 15}, "c": {"600 K": -83, "900 K": -65}}, "undoped_conductivity_over_relaxation_time_1e18_per_ohm_m_s": {"600 K": 0.0003, "900 K": 0.017}, "undoped_conductivity_over_relaxation_time_by_axis_1e18_per_ohm_m_s": {"a": {"600 K": 0.00041, "900 K": 0.024}, "c": {"600 K": 7.2e-05, "900 K": 0.0037}}, "undoped_carriers_of_each_sign_per_cm3": {"600 K": 2500000000000000.0, "900 K": 1.6e+17}, "fermi_level_above_the_conduction_band_bottom_eV": {"300 K": [-0.1, -0.04, 0.03, 0.17], "600 K": [-0.27, -0.15, -0.02, 0.15], "900 K": [-0.46, -0.28, -0.1, 0.11]}, "conductivity_mass_in_electron_masses": {"300 K": [0.44, 0.44, 0.46, 0.58], "600 K": [0.52, 0.53, 0.54, 0.64], "900 K": [0.61, 0.61, 0.62, 0.7]}, "seebeck_mass_in_electron_masses": {"300 K": [1.6, 1.6, 1.7, 2.6], "600 K": [2.0, 2.0, 2.1, 2.5], "900 K": [2.2, 2.2, 2.3, 2.4]}, "highest_power_factor_over_relaxation_time_1e10_W_per_m_K2_s": {"300 K": 27, "600 K": 75, "900 K": 110}, "doping_at_that_power_factor_per_cm3": {"300 K": 1e+21, "600 K": 1e+21, "900 K": 1e+21}, "seebeck_coefficient_at_that_power_factor_microvolt_per_K": {"300 K": -75, "600 K": -132, "900 K": -166}, "with_a_coefficient_of_at_least_100_microvolt_per_K": {"highest_power_factor_over_relaxation_time_1e10_W_per_m_K2_s": {"300 K": 25}, "doping_at_that_power_factor_per_cm3": {"300 K": 4e+20}, "seebeck_coefficient_at_that_power_factor_microvolt_per_K": {"300 K": -101}}, "gap_of_these_bands_eV": 1.06}, "structure": {"cell": {"a": 7.204, "c": 8.925}, "sites": [["Ba", "4a", 0, 0, 0.25], ["Te", "8h", 0.1368, 0.6368, 0]], "relaxed_in": "r²SCAN+rVV10", "starting_structure": "a calculated one from the Materials Project"}, "ground_state": {"method": "r²SCAN+rVV10", "program": "dft", "energy_above_hull_meV_per_atom": 0, "magnetic_order": "none"}, "notes_on_the_results": {"notes": ["The bands are r²SCAN's, corrected by a fit to HSE06's own levels at 53 k-points. Near the edges the fit misses a point that is left out of it by about 2 meV, on average.", "The bands have a gap of 1.06 eV, against a gap of 0.71 eV in r²SCAN with spin–orbit coupling.", "Within 0.3 eV of their bottom, the conduction bands have minima at a point near k = (0.26, 0.26, 0) (4 valleys). Here k is in the reciprocal axes of the conventional cell. Valleys with a barrier of under 15 meV between them count as one.", "The undoped crystal's own electrons and holes change the coefficient by 10 μV/K or more up to 10¹⁸ per cm³ at 900 K, and the second set's often at heavier doping and lower temperature too. Those values hang on the gap, and on giving electrons and holes the same relaxation time.", "The undoped values hang on the gap, and the coefficient above all on the assumption that electrons and holes have the same relaxation time. At 600 K they hold only for a perfect crystal, since a real one's defects can outnumber so few carriers. At 600 K the coefficient can be tens of μV/K off, since the sums count no state over 18 kT from the Fermi level. At 300 K the gap is too wide for the sums to give them.", "The highest power factor is sought among the dopings of 10¹⁷ to 10²¹ per cm³ that give the coefficient the carriers' own sign, and leave the Fermi level within 0.5 eV of the gap. At 300 and 900 K it is still rising at one of those limits. At 300 K its coefficient is under 100 μV/K in size, so the carriers' own conduction of heat would leave a poor thermoelectric.", "The remaining notes are on the crystal's structure and ground state.", "Learned potentials relaxed some other structures of this formula and put them higher, and DFT didn't calculate them, so one may still be lower."]}, "run_times": {"this_property": ["r²SCAN single point, 2 runs (6 atoms): 7 s (75 k-points) and 7 s (192 k-points) on 4 vCPUs (AMD EPYC).", "r²SCAN single point with band energies, 2 runs (6 atoms, 5×5×5 k-mesh): 7 s (bands at 11 k-points) and 12 s (bands at 59 k-points) on 4 vCPUs (AMD EPYC).", "r²SCAN+SOC single point with band energies, 4 runs (6 atoms, 72 k-points): from 10 s (bands at 27 k-points) to 29 s (bands at 141 k-points) on 16 vCPUs (AMD EPYC), summing to 85 s.", "r²SCAN+SOC single point with band energies, 2 runs (6 atoms, 72 k-points): 14 s (bands at 5 k-points) and 16 s (bands at 9 k-points) on 4 vCPUs (AMD EPYC).", "Gaussian-process model of a hybrid's correction to the bands, 3 runs: 1 s each on 4 vCPUs, summing to 3 s.", "HSE06+SOC single point with band energies, 2 runs (6 atoms, 16 k-points, light settings): 68 s (bands at 20 k-points) and 78 s (bands at 28 k-points) on 16 vCPUs (AMD EPYC).", "BoltzTraP2, band interpolation and Boltzmann transport (6 atoms, 4 bands, 332 irreducible k-points): 3 s on 4 vCPUs (Intel Xeon).", "BoltzTraP2, band interpolation and search for valleys (6 atoms, 4 bands, 332 irreducible k-points): 2 s on 4 vCPUs (Intel Xeon).", "Together these used 66 vCPU-minutes."]}}